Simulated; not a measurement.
{"formula": "Ca3Pd3Ag", "space_group": "Cmcm", "property": "orbital make-up of the electronic states", "method": {"name": "r²SCAN, with Löwdin's projections of the states", "program": "our DFT code", "known_error": "In our tests on 61 crystals, our DFT code and VASP agreed within 0.05 eV on a centre and 1 point on a share nine times in ten, but another choice of orbitals often changes a share by 10 to 60% of itself, and typically moves a centre by 0.1 eV, or by 0.3 for an early metal's d and 0.7 for a metal's p."}, "notes": ["Our DFT code projects the states on free atoms' orbitals, made orthogonal by Löwdin's method, and our own script averages over energy, so counts and shares are approximate.", "A shell's centre is the mean energy of the middle 80% of its filled states, over all its element's atoms, and its marks are the means around their 10% and 90% points. Its count includes its share of the bonds, so a formally empty shell has one too.", "Energies are from the Fermi level, and states are counted down to −12 eV. A shell may have gaps between its marks, so its centre is a mean and needn't be a level. Weight in a distant band can pull a mark far out, and the centre too.", "Densities of states are of both spins, and are converged to about 5%, except beside narrow peaks and in dips. Those at the Fermi level are averaged over about 0.1 eV, so beside a steep edge they take in its tail.", "The empty d shell of Ca is projected on for the shares, and not for the counts.", "The d shell of Ca is wide enough to take in part of the neighbours' states, so its weight at the Fermi level can be too high."], "caution": "Some of these results are doubtful; see the notes after them.", "values": {"filled_shells": {"Pd 4d": {"electrons_per_atom": 9.7, "centre_eV": -2.75, "lower_mark_eV": -3.9, "upper_mark_eV": -1.7}, "Ag 4d": {"electrons_per_atom": 9.9, "centre_eV": -4.83, "lower_mark_eV": -5.3, "upper_mark_eV": -3.1}}, "states_at_the_fermi_level_per_eV_per_atom": 0.37, "mean_states_per_eV_per_atom_in_ranges_from_the_fermi_level": {"−1.5 to 0 eV": 0.36, "−0.3 to 0 eV": 0.39, "0 to 0.3 eV": 0.37, "0 to 1.5 eV": 0.47}, "shares_at_the_fermi_level_percent": {"Ca 3d": 33, "Pd 4d": 15, "Ag 4d": 2, "the rest": 50}, "states_at_the_fermi_level_per_eV_per_atom_of_its_element": {"Ca 3d": 0.28, "Pd 4d": 0.13, "Ag 4d": 0.048}}, "structure": {"cell": {"a": 4.316, "b": 10.376, "c": 14.03}, "sites": [["Ca", "4c", 0, 0.0232, 0.25], ["Ca", "8f", 0, 0.302, 0.1016], ["Pd", "4c", 0, 0.7377, 0.25], ["Pd", "8f", 0, 0.4082, 0.594], ["Ag", "4a", 0, 0, 0]], "relaxed_in": "r²SCAN", "starting_structure": "a calculated one from the Alexandria database"}, "ground_state": {"method": "r²SCAN", "program": "our DFT code", "energy_above_hull_meV_per_atom": 17, "magnetic_order": "none"}, "notes_on_the_results": {"notes": ["Within 1.5 eV of the Fermi level the density of states, per eV and atom and averaged over about 0.1 eV, is highest (1.05) at the lower end of that range. Within 1.5 eV of the Fermi level it is lowest (0.19) at −1.10 eV.", "The rest of the states lies in shells that aren't named, such as most elements' outer s, or in no orbital, as between the atoms. At the Fermi level it is so large that the named shells are a poor description. Most metals' empty p shells aren't projected on, so their neighbours' counts and shares take in part of that weight."]}, "run_times": {"this_property": ["Our DFT code, r²SCAN single point with density of states, 2 runs (14 atoms, 243 k-points, 1,445-point k-mesh for the density of states): 51 to 53 s each on 16 vCPUs (AMD EPYC).", "Of these, the runs added for the analysis of the shells (methods run: r²SCAN) used 14 vCPU-minutes.", "Of these, the runs added for the analysis of the Fermi level (methods run: r²SCAN) used 14 vCPU-minutes.", "A calculation may also rest on runs that weren't added for it."]}}